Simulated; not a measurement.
{"formula": "Ba2MgC6O6N6", "space_group": "R-3", "property": "point defect", "of": {"defect": "Li on Mg's site"}, "method": {"name": "HSE06 supercell at one k-point, with the atoms held where r²SCAN left them after a search in PBEsol, and corrected for its size", "program": "VASP 6.6.1, with our DFT code for the band gap and the permittivities, and pydefect 0.10.1 for the correction", "known_error": "Only two deep acceptors' levels were checked, which were 0.06 and 0.13 eV deeper than measured; it binds localised holes less deeply than our study in r²SCAN, by up to 2 eV in the widest gaps."}, "notes": ["Charges from +1 to −1 were calculated, in a supercell of 84 atoms whose images lie 9.9 Å apart. There, at one mean-value k-point, away from Γ, VASP relaxed eight defect structures with PBEsol, and then, with r²SCAN, the best at each charge that the defect held. A relaxation stops, often at its first step in the second functional, once it is predicted to gain under 4 meV more in the first or 8 meV in the second, and that gain is counted. One that runs out of steps may have up to 50 meV left. The size correction (after Kumagai and Oba) uses a static permittivity of 6.9 to 8.7 by axis.", "Only the nearest neighbours are listed, so longer bonds may be left out.", "The remaining notes are on the crystal's structure and ground state.", "The gap in r²SCAN is typically 20 to 30% too narrow, by our tests."], "caution": "Some of these results are doubtful; see the notes after them.", "values": {"host_band_gap_eV": 5.69, "stable_charges": [0, -1], "further_charges_may_be_stable": true, "transition_levels": [{"charges": "0/-1", "above_valence_band_eV": null, "below_conduction_band_eV": null}]}, "structure": {"cell": {"a": 6.986, "c": 16.975}, "sites": [["Ba", "6c", 0, 0, 0.216], ["Mg", "3a", 0, 0, 0], ["C", "18f", 0.0583, 0.2121, 0.5896], ["O", "18f", 0.0265, 0.7772, 0.0778], ["N", "18f", 0.0595, 0.219, 0.4101]], "relaxed_in": "r²SCAN", "starting_structure": "a measured one from the Crystallography Open Database"}, "ground_state": {"method": "r²SCAN", "program": "our DFT code", "energy_above_hull_meV_per_atom": 2, "magnetic_order": "none"}, "notes_on_the_results": {"notes": ["VASP then ran HSE06 on two of the defect's structures and on the perfect cell, with the atoms held. Those are the states that were stable in r²SCAN or might become so, and the hybrid hasn't tested any other charge. The valence-band top is the perfect cell's highest level, moved by r²SCAN's step from its k-point to the true top, and the gap of 5.7 eV is HSE06's by our DFT code.", "As the Fermi level rises through the gap, the defect's charge goes from 0 to −1. (0/−1) isn't settled: at a charge of 0, the study in r²SCAN, with self-interaction taken out, traps its hole, and the hybrid binds it less than that study does, and by under 0.6 eV if at all, on a structure from that study. It isn't known whether the defect can turn positive.", "Counting from the valence-band top, the study from r²SCAN's energies, in the same gap, has (0/−1) at 0.91 eV. That study's energy at a charge of 0 isn't plain r²SCAN's, whose self-interaction tends to spread a carrier. The trapped hole's energy is taken from its orbital, as calculated in the same structure without that carrier.", "At a charge of −1, it has 6 O at 2.21 Å, where Mg had 6 O at 2.12 Å.", "With self-interaction taken out, the study in r²SCAN traps a hole 0.91 eV from the valence-band top, at a charge of 0. Methods can differ by half an eV or more on such a carrier, even on one structure.", "These further numbers aren't settled. A state at a charge of 0 isn't counted, since a carrier is bound less than in r²SCAN with its self-interaction taken out. If it is counted, then by HSE06's own states, at 0 and −1, (0/−1) lies 0.01 eV above the valence-band top.", "No starting structure put a second hole into the first one's distortion, so a state with two may lie lower than any here, which would deepen its level or add one.", "HSE06 often makes so wide a gap too narrow, by a few tenths of an eV or, in the widest, by over 2 eV, so levels may lie further from one edge or both than is given, and one just inside the true gap may be missed."]}, "run_times": {"this_property": ["Our DFT code, r²SCAN single point (21 atoms, 50 k-points): 9 s on 4 vCPUs (AMD EPYC).", "Our DFT code, HSE06 single point with band energies (21 atoms, 3×3×3 k-mesh, bands at 2 k-points): 35 s on 16 vCPUs (AMD EPYC).", "Our DFT code, r²SCAN single point with band energies (21 atoms, 98 k-points, bands at 4 k-points): 12 s on 4 vCPUs (AMD EPYC).", "Our DFT code, r²SCAN DFPT Γ-point phonons, permittivity and Born charges with their ground state (21 atoms, 50 k-points, further k-points of its own for the field's response): 28 s on 16 vCPUs (AMD EPYC).", "pydefect, finite-size charge corrections, 12 runs: 2 to 4 s each on 4 vCPUs, summing to 35 s.", "Its runs, timed or not, include those on the perfect crystal, and the semilocal search for the defect's structures."]}}